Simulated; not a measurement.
{"formula": "Cd2Ge2AsP3", "space_group": "C2", "property": "large polarons", "method": {"name": "r²SCAN, by Fröhlich's model and Feynman's solution of it, from the band masses, the Born charges and the vibrations at Γ", "program": "dft", "known_error": "In our tests on six simple semiconductors and halides, the electrons' coupling lay within 20% of the value that follows from measurements in five (listed by Devreese, arXiv:cond-mat/0004497) and was half of it in CuCl (whose measured phonon we took from memory), and holes, edges of d or f bands and compounds of Pb, Bi or Po weren't tested."}, "notes": ["Spin–orbit coupling is left out. Where an edge is made of the levels of As, other than s levels, it can change that carrier's mass severalfold, and the other values change with the mass.", "Masses are in electron masses, at the polar phonons' energy from each band edge, and α is the Fröhlich coupling. The model leaves out short-range forces, which can trap a carrier whatever its α."], "caution": "Some of these results are doubtful; see the notes after them.", "values": {"electron_frohlich_coupling": 0.086, "electron_polaron_binding_meV": 3.0, "electron_polaron_mass_m_e": 0.086, "hole_frohlich_coupling": 0.148, "hole_polaron_binding_meV": 5.2, "hole_polaron_mass_m_e": 0.24, "mean_longitudinal_polar_phonon_meV": 35}, "structure": {"cell": {"a": 12.357, "b": 5.797, "c": 5.834, "beta": 117.71}, "sites": [["Cd", "4c", 0.1293, 0, 0.8706], ["Ge", "4c", 0.1266, 0.4874, 0.3812], ["As", "2a", 0, 0.7151, 0], ["P", "2b", 0, 0.2738, 0.5], ["P", "4c", 0.2495, 0.2395, 0.2846]], "relaxed_in": "r²SCAN", "starting_structure": "a calculated one from the Open Quantum Materials Database"}, "ground_state": {"method": "r²SCAN", "program": "dft", "energy_above_hull_meV_per_atom": 3, "magnetic_order": "none"}, "notes_on_the_results": {"notes": ["ε∞ is 11.54 and ε₀ is 14.0, and 1/ε∞ − 1/ε₀, as a mean over directions, is 0.0150. The longitudinal polar modes that screen most lie between 21 and 47 meV.", "Electrons, at Γ: the conductivity mass is 0.085, and α uses ⟨√m⟩² = 0.081. Summed over the polar modes, α is 0.09, and with a mean phonon of 35 meV the length √(ħ/2mω) is 36.6 Å. The polaron is bound by 3.0 meV, and its mass is 0.086.", "Holes, at Γ: the conductivity mass is 0.23, and α uses ⟨√m⟩² = 0.23. Summed over the polar modes, α is 0.15, and with a mean phonon of 35 meV the length √(ħ/2mω) is 21.6 Å. The polaron is bound by 5.2 meV, and its mass is 0.24. With the band's anisotropy, the coupling adds to the polaron's mass, to first order, as α = 0.18 would in a round band. By direction and band, the masses run from about 0.071 to 0.47 or more, so one mass stands for them only roughly.", "Each band within 0.12 eV of an edge is calculated out to 0.4 Å⁻¹ from it, and interpolated smoothly between the calculated directions. The conductivity mass is from the carriers' mean squared speed in those bands, by Boltzmann's weights. Their kT is set to two fifths of the phonons' energy, so that a parabolic band's current would be carried at that energy.", "For the coupling and the range of masses, a band is taken as a parabola in each direction, which understates α and the polaron's mass where it flattens further out. Where it doesn't reach the phonons' energy, the parabola is fitted where it comes nearest to that, and is rough. In the coupling, a split-off band counts by its Boltzmann factor at 300 K, or is left out if it's over 0.04 eV away and flat in some direction. A polaron's mass is the conductivity mass times the factor that Feynman's whole solution gives for the ellipsoid that best fits its band.", "With so narrow a calculated gap, ε∞ and a light band's mass can be far off, and the polarons' values with them.", "The remaining notes are on the crystal's structure and ground state.", "At its size, the gap in r²SCAN is typically 20 to 40% too narrow, by our tests, and can be under half the real one."]}, "run_times": {"this_property": ["r²SCAN DFPT Γ-point phonons, permittivity and Born charges with their ground state (8 atoms, 128 k-points, 128-point k-mesh for the density and further k-points of its own for the field's response): 2.2 min on 16 vCPUs (AMD EPYC).", "r²SCAN single point with band energies (8 atoms, 128 k-points, bands at 105 k-points): 42 s on 4 vCPUs (AMD EPYC).", "Together these used 38 vCPU-minutes."]}}